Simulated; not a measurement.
{"molecule": "ScI2(OH)", "what": "How hydroxodiiodoscandium ionises, takes up an electron and breaks into ions, in the gas", "formula": "HI2OSc", "ligands": {"OH": "hydroxo"}, "about": "Each species is calculated as one molecule in vacuum, in its lowest form found. Molecules are chosen to fill series, and some have never been made.", "series": ["The ions of MI2(OH), in the gas", "The ions of Sc(OH)X2, in the gas", "The ions of ScI₃₋ₙ(OH)ₙ, in the gas", "Ions by the loss of I from MI2(OH), in the gas", "Ions by the loss of X from Sc(OH)X2, in the gas", "Ions by the loss of OH from MI2(OH), in the gas", "Ions by the loss of OH from Sc(OH)X2, in the gas"], "method": {"program": "PySCF 2.15.1, with density fitting. Our own code converges most of its orbitals, by direct minimisation, moves the atoms, and does some of its sums in a faster order.", "structures": "Relaxed in ωB97X-D3(BJ) and def2-TZVP (def2-SVP on C and H past 12 atoms), with core potentials beyond Kr, and with diffuse s and p functions for an anion. Differences of its forces gave the harmonic vibrations. Hirshfeld's charges and spins rest on spherical, spin-restricted Hartree–Fock atoms in their ground configurations, with fractional fillings.", "search": "A neutral's shapes, conformers and spins were searched with the learned potential OrbMol-v2, and then with DFT. Each ion was relaxed in its likely spins, first in def2-SVP, from the neutral's structure, from forms that the potential proposed and, with up to 8 atoms, from stretched and bent ones. It's the lowest form that any start reached, even if its bonds changed. Other isomers weren't searched for, and may lie lower.", "energies": "Differences of single points on those structures, with all electrons and scalar relativity (X2C), in x2c-TZVPPall with diffuse s, p and d functions (on H, x2c-TZVPall with a diffuse s). Each electronic state is the lowest found in ωB97X-D3(BJ), and the other methods start from it. Open shells are unrestricted, and so is a singlet where that was found to lower it. The main method is ωB97M-V, whose VV10 term is added after convergence, and B2GP-PLYP is a double hybrid. Each species has the spin that is lowest in ωB97M-V, unless all three other functionals put another lower. PBE0, and r²SCAN more so, tend to spread a hole or an extra electron too widely, which makes such ions too stable. An anion counts only if it holds its electron, in ωB97M-V and at its own structure, since the energy of one that doesn't depends on the basis.", "CCSD(T)": "On BHandHLYP's determinant of the same state, in x2c-QZVPPall with diffuse s to f functions (on H, x2c-TZVPPall with diffuse s and p). The empty orbitals are cut to the natural ones with fillings over about 10⁻⁴, and MP2 adds the rest. The valence is correlated, with the outer core of groups 1 to 12 and the filled d shell of groups 13 and 14. It isn't extrapolated to a complete basis.", "shared_terms": "Every method's value includes the same spin–orbit shift, from two-component X2C with Boettger's screening, in a split-valence basis, with 30% exact and 70% non-collinear Slater exchange, whose spin part is scaled where a transition metal's spin would otherwise change. In tests that scaling itself lowered a state by up to 0.14 eV (2% of an ionisation energy), and which states had it isn't recorded. The shift can also miss much of a degenerate level's lowering, which matters most in small radicals of heavy metals. Adiabatic values and thresholds are for 0 K, with the same unscaled zero-point energies. Vertical ones have none. An affinity is positive where the anion lies below the neutral.", "neutrals_whose_search_was_refined_in_PBE0-D3(BJ)_in_dft": ["ScI2(OH)", "ScI2", "OH"]}, "checks_against_measurements": ["On 24 measured vertical ionisation energies of transition metals' compounds (d⁰ and d¹⁰ halides and oxides, metallocenes and two carbonyls), ωB97M-V is off by a mean of 0.22 eV (2.3%), which passes the limit of 5% that was set beforehand, as do its trends. It had no case like this one, so this counts as unchecked.", "On 23 measured adiabatic ionisation energies of transition metals' compounds (small oxides, carbonyls, Cp compounds and three monofluorides), ωB97M-V is off by a mean of 0.22 eV (2.9%), which passes the limit of 5% that was set beforehand, as do its trends. It had no case like this one, so this counts as unchecked.", "On 36 measured adiabatic electron affinities of transition metals' compounds (mostly oxides and carbonyls, with only two halides), ωB97M-V is off by a mean of 0.20 eV (9.8%), which passes the limit of 12% that was set beforehand, as do its trends. It had no case like this one, so this counts as unchecked.", "On 14 measured vertical detachment energies (two thirds of them of metal halides' closed-shell anions), ωB97M-V is off by a mean of 0.13 eV (2.7%), but that is too few to judge. It gave no value for 1 more. Its mean signed error is -2.0%, and its largest is 0.22 eV. Its differences between related molecules are 17% off, and 5 of the 5 that are clearly not zero have the right sign. The other methods' mean errors are PBE0-D3(BJ) 11.1% on 14, r²SCAN-D4 15.0% on 14, B2GP-PLYP-D3(BJ) 5.4% on 14, CCSD(T) 1.2% on 14.", "On 16 measured thresholds of dissociative ionisation (of halomethanes, three hydrides and three carbonyls), ωB97M-V is off by a mean of 0.25 eV (2.1%), which passes the limit of 3% that was set beforehand, as do its trends. It had no case like this one, so this counts as unchecked.", "Vertical affinities and the other thresholds have no check of their own."], "check_of_the_search": "120 of these molecules, of up to 25 atoms, were drawn at random and calculated again from other starts, with twice the search. Of 63 main-group ones, 59 kept their ionisation energies and adiabatic affinity within 0.05 eV (about 0.5% of an ionisation energy), and in 1 a value changed by over 0.2 eV or only one search found the ion. Of 57 with a transition metal, 54 kept their ionisation energies and adiabatic affinity within 0.05 eV (about 0.5% of an ionisation energy), and in none a value changed by over 0.2 eV or only one search found the ion.", "check_in_a_second_code": "Psi4 1.11 repeated ωB97M-V's single points for 56 small molecules drawn at random, from its own first guess and with no search for the electronic state. Of 99 adiabatic ionisation energies and affinities, 88 agree within 0.02 eV (about 0.2% of an ionisation energy, or 1% of an affinity), and 9 differ by over 0.1 eV. In 8 of those Psi4's total energies are the higher, as they would be if it stopped in a higher state. The median difference is 0.3 meV. ", "doubts": ["ωB97X-D3(BJ)'s bonds from iodine to heavy atoms are often 1 to 2% shorter than PBE0-D3(BJ)'s, and probably too short and stiff. We estimate that this lowers every method's vertical affinity and detachment energy by about 0.05 eV for each iodine, and by up to 0.3 eV (10 to 17%) in SnI4.", "Some of these results are doubtful; see the notes after them."], "ionisation": {"vertical_ionisation_energy": {"eV": {"ωB97M-V": 9.45, "PBE0-D3(BJ)": 9.11, "r²SCAN-D4": 8.97, "B2GP-PLYP-D3(BJ)": 9.3, "CCSD(T)": 9.46}, "agreement": "They agree on its sign, and span 0.49 eV (5% of ωB97M-V's).", "of_which_eV": {"spin–orbit": -0.2}}, "adiabatic_ionisation_energy": {"the_ion_is": "rearranged", "eV": {"ωB97M-V": 8.92, "PBE0-D3(BJ)": 8.76, "r²SCAN-D4": 8.75, "B2GP-PLYP-D3(BJ)": 8.88, "CCSD(T)": 9.03}, "agreement": "They agree on its sign, and span 0.28 eV (3% of ωB97M-V's).", "of_which_eV": {"zero-point": 0.01, "spin–orbit": -0.06}}, "the_ion's_relaxation_from_the_neutral's_structure_in_ωB97M-V_eV": -0.69, "the_orbital_that_is_emptied_in_ωB97M-V": {"percent_on": {"I 5p": 96}, "rms_radius_Å": 2.7, "without_that_electron_it_is_a": "doublet"}, "notes": ["ScI2(OH)⁺ has 1 new I–I contact at a bonding distance (3.20 Å).", "A spectrum is unlikely to show the adiabatic value, since that form is so unlike the neutral, and a barrier may lie between them."]}, "attachment": {"vertical_electron_affinity": {"eV": {"ωB97M-V": 1.33, "PBE0-D3(BJ)": 1.31, "r²SCAN-D4": 1.3, "B2GP-PLYP-D3(BJ)": 1.17, "CCSD(T)": 1.19}, "agreement": "They agree on its sign, and span 0.16 eV (12% of ωB97M-V's).", "of_which_eV": {"spin–orbit": -0.01}}, "adiabatic_electron_affinity": {"eV": {"ωB97M-V": 1.66, "PBE0-D3(BJ)": 1.58, "r²SCAN-D4": 1.57, "B2GP-PLYP-D3(BJ)": 1.46, "CCSD(T)": 1.48}, "agreement": "They agree on its sign, and span 0.20 eV (12% of ωB97M-V's).", "of_which_eV": {"zero-point": 0.03, "spin–orbit": -0.01}}, "anion's_vertical_detachment_energy": {"eV": {"ωB97M-V": 1.81, "PBE0-D3(BJ)": 1.73, "r²SCAN-D4": 1.69, "B2GP-PLYP-D3(BJ)": 1.59, "CCSD(T)": 1.61}, "agreement": "They agree on its sign, and span 0.22 eV (12% of ωB97M-V's).", "of_which_eV": {"spin–orbit": -0.02}}, "the_ion's_relaxation_from_the_neutral's_structure_in_ωB97M-V_eV": -0.29, "the_extra_electron's_orbital_in_the_relaxed_anion_in_ωB97M-V": {"percent_on": {"Sc 3d": 60, "Sc 4s": 22, "beyond the free atoms' filled and partly filled shells": 17}, "rms_radius_Å": 1.6, "without_that_electron_it_is_a": "singlet"}}, "breaking": {"a_threshold_is": "The least energy that an electron has to bring, for two parts at rest in their lowest forms. An ion can appear later than that, since no barrier or rate of breaking is calculated, and attachment happens only at the molecule's resonances, which aren't calculated either. A negative threshold means that the step gives out energy. To break a bond into neutrals or an ion pair, an electron usually has to excite the molecule first, which can take several eV more than the energy given. Only the breaks that are listed were calculated, and another, such as one within a ligand or the loss of H2 or HX, may need less.", "breaks": [{"parts": [{"species": "ScI(OH)", "name": "hydroxoiodoscandium", "spins": {"ScI(OH)": "doublet", "ScI(OH)⁺": "singlet", "ScI(OH)⁻": "singlet"}, "in_ωB97M-V_eV": {"adiabatic ionisation energy": 6.55, "adiabatic electron affinity": 1.14}}, {"species": "I", "name": "iodine atom", "spins": {"I": "doublet", "I⁺": "triplet", "I⁻": "singlet"}, "in_ωB97M-V_eV": {"adiabatic ionisation energy": 10.32, "adiabatic electron affinity": 2.92}}], "thresholds": [{"bond dissociation energy at 0 K": "ScI2(OH) → ScI(OH) + I", "eV": {"ωB97M-V": 3.62, "PBE0-D3(BJ)": 3.76, "r²SCAN-D4": 3.82, "B2GP-PLYP-D3(BJ)": 3.86, "CCSD(T)": 3.81}, "agreement": "They agree on its sign, and span 0.24 eV (7% of ωB97M-V's).", "of_which_eV": {"zero-point": -0.03, "spin–orbit": -0.29}}, {"dissociative ionisation": "e⁻ + ScI2(OH) → ScI(OH)⁺ + I + 2 e⁻", "eV": {"ωB97M-V": 10.17, "PBE0-D3(BJ)": 10.23, "r²SCAN-D4": 10.2, "B2GP-PLYP-D3(BJ)": 10.36, "CCSD(T)": 10.32}, "agreement": "They agree on its sign, and span 0.19 eV (2% of ωB97M-V's).", "of_which_eV": {"zero-point": 0.0, "spin–orbit": -0.3}, "dissociation_energy_of_ScI2(OH)⁺_into_these_in_ωB97M-V_eV": 1.25}, {"dissociative ionisation": "e⁻ + ScI2(OH) → ScI(OH) + I⁺ + 2 e⁻", "eV": {"ωB97M-V": 13.94, "PBE0-D3(BJ)": 14.12, "r²SCAN-D4": 14.21, "B2GP-PLYP-D3(BJ)": 14.13, "CCSD(T)": 14.06}, "agreement": "They agree on its sign, and span 0.27 eV (2% of ωB97M-V's).", "of_which_eV": {"zero-point": -0.03, "spin–orbit": -0.5}, "dissociation_energy_of_ScI2(OH)⁺_into_these_in_ωB97M-V_eV": 5.02}, {"dissociative attachment": "e⁻ + ScI2(OH) → ScI(OH)⁻ + I", "eV": {"ωB97M-V": 2.47, "PBE0-D3(BJ)": 2.8, "r²SCAN-D4": 2.83, "B2GP-PLYP-D3(BJ)": 2.75, "CCSD(T)": 2.56}, "agreement": "They agree on its sign, and span 0.36 eV (15% of ωB97M-V's).", "of_which_eV": {"zero-point": -0.05, "spin–orbit": -0.29}, "dissociation_energy_of_ScI2(OH)⁻_into_these_in_ωB97M-V_eV": 4.13}, {"dissociative attachment": "e⁻ + ScI2(OH) → ScI(OH) + I⁻", "eV": {"ωB97M-V": 0.69, "PBE0-D3(BJ)": 0.79, "r²SCAN-D4": 0.82, "B2GP-PLYP-D3(BJ)": 0.95, "CCSD(T)": 0.87}, "agreement": "They agree on its sign, and span 0.26 eV (38% of ωB97M-V's).", "of_which_eV": {"zero-point": -0.03, "spin–orbit": 0.02}, "dissociation_energy_of_ScI2(OH)⁻_into_these_in_ωB97M-V_eV": 2.35}, {"ion pair": "e⁻ + ScI2(OH) → ScI(OH)⁺ + I⁻ + e⁻", "eV": {"ωB97M-V": 7.25, "PBE0-D3(BJ)": 7.26, "r²SCAN-D4": 7.2, "B2GP-PLYP-D3(BJ)": 7.44, "CCSD(T)": 7.38}, "agreement": "They agree on its sign, and span 0.24 eV (3% of ωB97M-V's).", "of_which_eV": {"zero-point": 0.0, "spin–orbit": 0.01}}]}, {"parts": [{"species": "ScI2", "name": "scandium diiodide", "spins": {"ScI2": "doublet", "ScI2⁺": "singlet", "ScI2⁻": "singlet"}, "in_ωB97M-V_eV": {"adiabatic ionisation energy": 7.21, "adiabatic electron affinity": 1.7}}, {"species": "OH", "name": "hydroxyl radical", "spins": {"OH": "doublet", "OH⁺": "triplet", "OH⁻": "singlet"}, "in_ωB97M-V_eV": {"adiabatic ionisation energy": 12.98, "adiabatic electron affinity": 1.7}}], "thresholds": [{"bond dissociation energy at 0 K": "ScI2(OH) → ScI2 + OH", "eV": {"ωB97M-V": 5.3, "PBE0-D3(BJ)": 5.32, "r²SCAN-D4": 5.56, "B2GP-PLYP-D3(BJ)": 5.57, "CCSD(T)": 5.76}, "agreement": "They agree on its sign, and span 0.46 eV (9% of ωB97M-V's).", "of_which_eV": {"zero-point": -0.12, "spin–orbit": 0.0}}, {"dissociative ionisation": "e⁻ + ScI2(OH) → ScI2⁺ + OH + 2 e⁻", "eV": {"ωB97M-V": 12.52, "PBE0-D3(BJ)": 12.28, "r²SCAN-D4": 12.25, "B2GP-PLYP-D3(BJ)": 12.45, "CCSD(T)": 12.61}, "agreement": "They agree on its sign, and span 0.36 eV (3% of ωB97M-V's).", "of_which_eV": {"zero-point": -0.11, "spin–orbit": -0.03}, "dissociation_energy_of_ScI2(OH)⁺_into_these_in_ωB97M-V_eV": 3.6}, {"dissociative ionisation": "e⁻ + ScI2(OH) → ScI2 + OH⁺ + 2 e⁻", "eV": {"ωB97M-V": 18.28, "PBE0-D3(BJ)": 18.28, "r²SCAN-D4": 18.55, "B2GP-PLYP-D3(BJ)": 18.5, "CCSD(T)": 18.69}, "agreement": "They agree on its sign, and span 0.41 eV (2% of ωB97M-V's).", "of_which_eV": {"zero-point": -0.16, "spin–orbit": 0.0}, "dissociation_energy_of_ScI2(OH)⁺_into_these_in_ωB97M-V_eV": 9.36}, {"dissociative attachment": "e⁻ + ScI2(OH) → ScI2⁻ + OH", "eV": {"ωB97M-V": 3.6, "PBE0-D3(BJ)": 3.7, "r²SCAN-D4": 3.8, "B2GP-PLYP-D3(BJ)": 3.94, "CCSD(T)": 3.96}, "agreement": "They agree on its sign, and span 0.36 eV (10% of ωB97M-V's).", "of_which_eV": {"zero-point": -0.12, "spin–orbit": 0.01}, "dissociation_energy_of_ScI2(OH)⁻_into_these_in_ωB97M-V_eV": 5.26}, {"dissociative attachment": "e⁻ + ScI2(OH) → ScI2 + OH⁻", "eV": {"ωB97M-V": 3.6, "PBE0-D3(BJ)": 3.75, "r²SCAN-D4": 3.94, "B2GP-PLYP-D3(BJ)": 3.84, "CCSD(T)": 3.99}, "agreement": "They agree on its sign, and span 0.39 eV (11% of ωB97M-V's).", "of_which_eV": {"zero-point": -0.12, "spin–orbit": 0.0}, "dissociation_energy_of_ScI2(OH)⁻_into_these_in_ωB97M-V_eV": 5.25}, {"ion pair": "e⁻ + ScI2(OH) → ScI2⁺ + OH⁻ + e⁻", "eV": {"ωB97M-V": 10.81, "PBE0-D3(BJ)": 10.7, "r²SCAN-D4": 10.64, "B2GP-PLYP-D3(BJ)": 10.71, "CCSD(T)": 10.83}, "agreement": "They agree on its sign, and span 0.19 eV (2% of ωB97M-V's).", "of_which_eV": {"zero-point": -0.1, "spin–orbit": -0.03}}]}], "notes": ["In ωB97M-V the lowest dissociative ionisation here is e⁻ + ScI2(OH) → ScI(OH)⁺ + I + 2 e⁻, at 10.17 eV. It's the lowest in the other methods too.", "In ωB97M-V the lowest dissociative attachment here is e⁻ + ScI2(OH) → ScI(OH) + I⁻, at 0.69 eV. It's the lowest in the other methods too."]}, "structures": [{"species": "ScI2(OH)", "spin": "singlet", "in_ωB97X-D3(BJ)": {"parts": [{"part": "Sc", "count": 1, "Hirshfeld_charge_e": 0.61}, {"part": "I", "count": 2, "distances_Å": {"Sc–I": 2.636}, "Hirshfeld_charge_e": -0.2}, {"part": "OH", "count": 1, "distances_Å": {"Sc–O": 1.821}, "Hirshfeld_charge_e": -0.21}], "angles_degrees": {"I–Sc–I": [122], "I–Sc–O": [119]}, "zero_point_energy_eV": 0.385, "harmonic_wavenumbers_cm⁻¹": "50 72 110 222 234 355 398 781 3985", "atoms_Å": "Sc 0.000 0.000 0.000; I 0.851 -2.490 -0.156; I 1.548 2.038 -0.630; O -1.697 0.325 0.574; H -2.585 0.503 0.878"}}, {"species": "ScI2(OH)⁺", "spin": "doublet", "⟨S²⟩_in_ωB97M-V": 0.76, "starts_relaxed": {"by the learned potential": 22, "by DFT": 7}, "in_ωB97X-D3(BJ)": {"parts": [{"part": "Sc", "count": 1, "Hirshfeld_charge_e": 0.84, "Hirshfeld_spin": 0.01}, {"part": "I", "count": 2, "distances_Å": {"Sc–I": 2.677}, "Hirshfeld_charge_e": 0.14, "Hirshfeld_spin": 0.49}, {"part": "OH", "count": 1, "distances_Å": {"Sc–O": 1.784}, "Hirshfeld_charge_e": -0.13, "Hirshfeld_spin": 0.0}], "angles_degrees": {"I–Sc–I": [73], "I–Sc–O": [123, 124]}, "zero_point_energy_eV": 0.397, "harmonic_wavenumbers_cm⁻¹": "76 79 108 231 290 418 456 843 3901", "atoms_Å": "Sc 0.000 0.000 0.000; I 1.227 -2.222 -0.850; I 1.616 0.732 -2.008; O -1.772 0.202 -0.019; H -2.720 0.254 -0.170"}}, {"species": "ScI2(OH)⁻", "spin": "doublet", "⟨S²⟩_in_ωB97M-V": 0.75, "starts_relaxed": {"by the learned potential": 22, "by DFT": 7}, "in_ωB97X-D3(BJ)": {"parts": [{"part": "Sc", "count": 1, "Hirshfeld_charge_e": 0.15, "Hirshfeld_spin": 0.94}, {"part": "I", "count": 2, "distances_Å": {"Sc–I": 2.771}, "Hirshfeld_charge_e": -0.41, "Hirshfeld_spin": 0.02}, {"part": "OH", "count": 1, "distances_Å": {"Sc–O": 1.908}, "Hirshfeld_charge_e": -0.33, "Hirshfeld_spin": 0.01}], "angles_degrees": {"I–Sc–I": [122], "I–Sc–O": [119]}, "zero_point_energy_eV": 0.351, "harmonic_wavenumbers_cm⁻¹": "42 67 97 153 168 184 274 636 4036", "atoms_Å": "Sc 0.000 0.000 0.000; I -2.346 -1.112 0.970; I 1.917 -1.538 -1.280; O 0.302 1.872 0.212; H 0.439 2.806 0.323"}}], "notes_on_the_results": {"doubts": ["ωB97M-V is 0.46 eV from CCSD(T) for ScI2(OH) → ScI2 + OH (and over 0.35 eV for 3 more thresholds), so the main value is unsure.", "The spin–orbit shift, which is only rough for a transition metal's ions, is 0.50 eV for e⁻ + ScI2(OH) → ScI(OH) + I⁺ + 2 e⁻.", "In ωB97M-V, ScI2⁻ is a mixture of spins (⟨S²⟩ is 0.23, against 0.00 for a pure singlet), and no energy is corrected for that."]}, "run_times": ["ωB97X-D3(BJ) relaxations of a neutral species, with its vibrations, and its single points in four functionals and with spin–orbit coupling, and its ions at that structure, its Hartree–Fock orbitals and its dipole in small fields, in PySCF (5 atoms): 486 s on 8 vCPUs (AMD EPYC).", "CCSD(T) in a quadruple-zeta basis, in PySCF, 12 runs (3 to 5 atoms): 45 to 968 s each on 8 vCPUs (AMD EPYC, Intel Xeon).", "search over the ions' shapes, conformers and spins, with the learned potential OrbMol-v2, 3 runs (3 to 5 atoms): 22 to 34 s each on 4 vCPUs (AMD EPYC).", "ωB97X-D3(BJ) relaxations of a cation, with its vibrations, and its single points in four functionals and with spin–orbit coupling, in PySCF (5 atoms): 476 s on 8 vCPUs (AMD EPYC).", "ωB97X-D3(BJ) relaxations of an anion, with its vibrations, and its single points in four functionals and with spin–orbit coupling, in PySCF (5 atoms): 433 s on 8 vCPUs (AMD EPYC).", "search over shapes, conformers and spins, with the learned potential OrbMol-v2 (4 atoms): 15 s on 4 vCPUs (AMD EPYC).", "ωB97X-D3(BJ) relaxations of a neutral species, with its vibrations, and its single points in four functionals and with spin–orbit coupling, and its ions at that structure, its Hartree–Fock orbitals and its dipole in small fields, in PySCF, 4 runs (1 to 4 atoms): 21 to 1,069 s each on 4 vCPUs (AMD EPYC).", "ωB97X-D3(BJ) relaxations of a cation, with its vibrations, and its single points in four functionals and with spin–orbit coupling, in PySCF, 4 runs (1 to 4 atoms): 16 to 368 s each on 4 vCPUs (AMD EPYC, Intel Xeon).", "ωB97X-D3(BJ) relaxations of an anion, with its vibrations, and its single points in four functionals and with spin–orbit coupling, in PySCF, 4 runs (1 to 4 atoms): 16 to 947 s each on 4 vCPUs (AMD EPYC, Intel Xeon).", "CCSD(T) in a quadruple-zeta basis, in PySCF, 6 runs (1 to 2 atoms): 8 to 45 s each on 4 vCPUs (AMD EPYC)."]}